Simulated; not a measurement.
{"formula": "La4Te3S4", "space_group": "C2/m", "property": "electronic permittivity and Born charges", "method": {"name": "HSE06 perturbation theory, with the ions held, on the structure from r²SCAN+rVV10", "program": "dft", "known_error": "In our tests of HSE06 on 19 crystals without moments, the electronic permittivity was typically 2% from the measured one, and at worst 35% too low."}, "notes": ["The indices and the reflectance, at normal incidence, hold well below the gap and above the vibrations, and the polarisability is by Clausius and Mossotti's relation. A single permittivity is a mean over directions, and the single index and the reflectance follow from the mean electronic permittivity. The principal indices are listed lowest first, and the birefringence is their spread.", "Tensors have x along a and y in the plane of a and b, and a Born tensor is that of the atom at its site's listed position, with a row for each direction of the field. An element's sites are numbered in the structure's order.", "The structure's stability wasn't tested in HSE06.", "The values leave out spin–orbit coupling.", "The remaining notes are on the crystal's structure and ground state.", "The gap in r²SCAN+rVV10 is typically 20 to 30% too narrow, by our tests."], "caution": "Some of these results are doubtful; see the notes after them.", "structure": {"cell": {"a": 7.026, "b": 14.578, "c": 7.009, "beta": 100.59}, "sites": [["La", "8j", 0.2425, 0.3416, 0.7464], ["Te", "2a", 0, 0, 0], ["Te", "4i", 0.3696, 0, 0.6298], ["S", "4g", 0, 0.2759, 0], ["S", "4h", 0, 0.2184, 0.5]], "relaxed_in": "r²SCAN+rVV10", "starting_structure": "a guess, made by putting other elements into another crystal's structure, and relaxing or resizing it with learned potentials"}, "values": {"electronic_permittivity": 6.41, "refractive_index": 2.53, "principal_refractive_indices": [2.423, 2.514, 2.651], "birefringence": 0.228, "reflectance_below_the_gap": 0.188, "electronic_polarisability_Å3_per_formula_unit": 54.2, "electronic_permittivity_tensor": [[6.74, 0, -0.35], [0, 5.87, 0], [-0.35, 0, 6.61]], "born_charges_e": [{"site": "La", "mean": 3.97, "tensor": [[3.96, -0.06, 0.43], [-0.1, 3.84, -0.12], [0.43, -0.12, 4.12]]}, {"site": "Te1", "mean": -2.81, "tensor": [[-2.75, 0, -0.59], [0, -2.8, 0], [-0.58, 0, -2.89]]}, {"site": "Te2", "mean": -1.05, "tensor": [[-0.5, 0, -1.09], [0, -1.72, 0], [-1.09, 0, -0.95]]}, {"site": "S1", "mean": -2.73, "tensor": [[-2.91, 0, 0.29], [0, -2.24, 0], [0.26, 0, -3.05]]}, {"site": "S2", "mean": -2.75, "tensor": [[-3.14, 0, 0.24], [0, -2.33, 0], [0.26, 0, -2.8]]}]}, "ground_state": {"method": "r²SCAN+rVV10", "program": "dft", "energy_above_hull_meV_per_atom": 28, "magnetic_order": "none"}, "notes_on_the_results": {"notes": ["Those differ slightly, which adds to the error of any difference between the runs, and can by itself fail a check.", "The field's first k-mesh was too coarse, so HSE06's response is from a finer one."]}, "run_times": {"this_property": ["HSE06 single point (11 atoms, 16 k-points): 11 s on 16 vCPUs (AMD EPYC).", "HSE06 DFPT permittivity and Born charges with their ground state (11 atoms, 16 k-points): 22 min on 16 vCPUs (AMD EPYC).", "r²SCAN DFPT permittivity and Born charges with their ground state (11 atoms, 16 k-points): 75 s on 16 vCPUs (AMD EPYC).", "r²SCAN DFPT permittivity and Born charges with their ground state (11 atoms, 45 k-points, further k-points of its own for the field's response): 39 s on 16 vCPUs (AMD EPYC).", "HSE06 DFPT permittivity and Born charges with their ground state (11 atoms, 48 k-points, further k-points of its own for the field's response): 2.7 min on 32 vCPUs (AMD EPYC).", "Together these used 7.9 vCPU-hours."]}}